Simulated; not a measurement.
{"formula": "C17H15N3", "space_group": "P-1", "property": "electric field gradients and quadrupole couplings", "method": {"name": "r²SCAN+rVV10", "program": "dft", "known_error": "In our tests on 74 crystals, 83 quadrupole couplings of various elements lay typically 10% from the measured ones, and within 25% four times in five, though small ones can be far off."}, "notes": ["The gradients are for atoms at rest. Vzz is the tensor's principal value of largest size. A coupling is the size of eQVzz/h, for the isotope's tabulated quadrupole moment Q (Stone, IAEA, INDC(NDS)-0833, 2021). A site's number counts its element's sites in the structure's order.", "Our tests had no ²H, and no ¹⁴N in a molecule. Where water or a CH₃, NH₃ or NH₄ group turns, a measured coupling is an average, and can be far smaller.", "The remaining notes are on the crystal's structure and ground state.", "In a crystal of molecules, the gap in r²SCAN+rVV10 was typically 35 to 45% narrower than by G₀W₀ in our tests."], "caution": "Some of these results are doubtful; see the notes after them.", "structure": {"cell": {"a": 8.016, "b": 9.145, "c": 9.998, "alpha": 109.28, "beta": 103.14, "gamma": 106.73}, "sites": [["C", "2i", 0.006, 0.2693, 0.0136], ["C", "2i", 0.0601, 0.3947, 0.6929], ["C", "2i", 0.0823, 0.046, 0.7969], ["C", "2i", 0.0901, 1.003, 0.1839], ["C", "2i", 0.1144, 0.5496, 0.8124], ["C", "2i", 0.1205, 0.7282, 0.3575], ["C", "2i", 0.1299, 0.8936, 0.0746], ["C", "2i", 0.183, 0.3173, 0.9987], ["C", "2i", 0.1965, 0.358, 0.6189], ["C", "2i", 0.1972, 0.535, 0.1749], ["C", "2i", 0.2214, 0.2042, 0.8892], ["C", "2i", 0.2471, 0.6962, 0.2909], ["C", "2i", 0.2592, 0.4722, 0.5408], ["C", "2i", 0.3102, 0.6747, 0.8758], ["C", "2i", 0.3545, 0.7559, 0.7687], ["C", "2i", 0.409, 0.648, 0.6479], ["C", "2i", 0.4238, 0.8211, 0.3276], ["H", "2i", 0.1088, 0.9588, 0.709], ["H", "2i", 0.1312, 0.2263, 0.5357], ["H", "2i", 0.1375, 0.4826, 0.4746], ["H", "2i", 0.1617, 0.8516, 0.4476], ["H", "2i", 0.1946, 0.1296, 0.2548], ["H", "2i", 0.2611, 0.9378, 0.0593], ["H", "2i", 0.2355, 0.7792, 0.7158], ["H", "2i", 0.32, 0.3685, 0.7022], ["H", "2i", 0.3156, 0.41, 0.4595], ["H", "2i", 0.3414, 0.7681, 0.9886], ["H", "2i", 0.3546, 0.2425, 0.8748], ["H", "2i", 0.4005, 0.6071, 0.8904], ["H", "2i", 0.4501, 0.716, 0.581], ["H", "2i", 0.4692, 0.8797, 0.8351], ["H", "2i", 0.4675, 0.3668, 0.2938], ["N", "2i", 0.0151, 0.4136, 0.1283], ["N", "2i", 0.2981, 0.4805, 0.0993], ["N", "2i", 0.4327, 0.0784, 0.6476]], "relaxed_in": "r²SCAN+rVV10", "starting_structure": "a measured one from the Crystallography Open Database"}, "values": {"sites": {"C1": {"Vzz_1e21_V_per_m2": -2.69, "asymmetry": 0.76}, "C2": {"Vzz_1e21_V_per_m2": 1.83, "asymmetry": 0.08}, "C3": {"Vzz_1e21_V_per_m2": 2.9, "asymmetry": 0.11}, "C4": {"Vzz_1e21_V_per_m2": 2.39, "asymmetry": 0.12}, "C5": {"Vzz_1e21_V_per_m2": -3.32, "asymmetry": 0.25}, "C6": {"Vzz_1e21_V_per_m2": 3.5, "asymmetry": 0.17}, "C7": {"Vzz_1e21_V_per_m2": 2.22, "asymmetry": 0.49}, "C8": {"Vzz_1e21_V_per_m2": -2.25, "asymmetry": 0.78}, "C9": {"Vzz_1e21_V_per_m2": 0.96, "asymmetry": 0.9}, "C10": {"Vzz_1e21_V_per_m2": -2.49, "asymmetry": 0.28}, "C11": {"Vzz_1e21_V_per_m2": 2.65, "asymmetry": 0.23}, "C12": {"Vzz_1e21_V_per_m2": -1.4, "asymmetry": 0.68}, "C13": {"Vzz_1e21_V_per_m2": -0.6, "asymmetry": 0.92}, "C14": {"Vzz_1e21_V_per_m2": -1.14, "asymmetry": 0.89}, "C15": {"Vzz_1e21_V_per_m2": 0.88, "asymmetry": 0.39}, "C16": {"Vzz_1e21_V_per_m2": -0.55, "asymmetry": 0.49}, "C17": {"Vzz_1e21_V_per_m2": -3.56, "asymmetry": 0.03}, "H1": {"Vzz_1e21_V_per_m2": 2.92, "asymmetry": 0.05, "isotope": "2H", "quadrupole_coupling_size_MHz": 0.202, "highest_NQR_line_MHz": 0.154}, "H2": {"Vzz_1e21_V_per_m2": 2.75, "asymmetry": 0.05, "isotope": "2H", "quadrupole_coupling_size_MHz": 0.19, "highest_NQR_line_MHz": 0.145}, "H3": {"Vzz_1e21_V_per_m2": 2.72, "asymmetry": 0.02, "isotope": "2H", "quadrupole_coupling_size_MHz": 0.188, "highest_NQR_line_MHz": 0.142}, "H4": {"Vzz_1e21_V_per_m2": 2.76, "asymmetry": 0.07, "isotope": "2H", "quadrupole_coupling_size_MHz": 0.191, "highest_NQR_line_MHz": 0.146}, "H5": {"Vzz_1e21_V_per_m2": 2.92, "asymmetry": 0.08, "isotope": "2H", "quadrupole_coupling_size_MHz": 0.202, "highest_NQR_line_MHz": 0.155}, "H6": {"Vzz_1e21_V_per_m2": 3.0, "asymmetry": 0.08, "isotope": "2H", "quadrupole_coupling_size_MHz": 0.207, "highest_NQR_line_MHz": 0.16}, "H7": {"Vzz_1e21_V_per_m2": 2.76, "asymmetry": 0.02, "isotope": "2H", "quadrupole_coupling_size_MHz": 0.191, "highest_NQR_line_MHz": 0.144}, "H8": {"Vzz_1e21_V_per_m2": 2.65, "asymmetry": 0.02, "isotope": "2H", "quadrupole_coupling_size_MHz": 0.183, "highest_NQR_line_MHz": 0.138}, "H9": {"Vzz_1e21_V_per_m2": 2.76, "asymmetry": 0.03, "isotope": "2H", "quadrupole_coupling_size_MHz": 0.191, "highest_NQR_line_MHz": 0.144}, "H10": {"Vzz_1e21_V_per_m2": 2.85, "asymmetry": 0.03, "isotope": "2H", "quadrupole_coupling_size_MHz": 0.197, "highest_NQR_line_MHz": 0.15}, "H11": {"Vzz_1e21_V_per_m2": 2.86, "asymmetry": 0.04, "isotope": "2H", "quadrupole_coupling_size_MHz": 0.197, "highest_NQR_line_MHz": 0.15}, "H12": {"Vzz_1e21_V_per_m2": 2.63, "asymmetry": 0.03, "isotope": "2H", "quadrupole_coupling_size_MHz": 0.181, "highest_NQR_line_MHz": 0.137}, "H13": {"Vzz_1e21_V_per_m2": 2.73, "asymmetry": 0.02, "isotope": "2H", "quadrupole_coupling_size_MHz": 0.189, "highest_NQR_line_MHz": 0.142}, "H14": {"Vzz_1e21_V_per_m2": 2.82, "asymmetry": 0.03, "isotope": "2H", "quadrupole_coupling_size_MHz": 0.195, "highest_NQR_line_MHz": 0.148}, "H15": {"Vzz_1e21_V_per_m2": 2.67, "asymmetry": 0.02, "isotope": "2H", "quadrupole_coupling_size_MHz": 0.184, "highest_NQR_line_MHz": 0.139}, "N1": {"Vzz_1e21_V_per_m2": -4.62, "asymmetry": 0.14, "Vzz_axis": "at 90° to its shortest bond (to C)", "isotope": "14N", "quadrupole_coupling_size_MHz": 2.28, "highest_NQR_line_MHz": 1.79}, "N2": {"Vzz_1e21_V_per_m2": -6.51, "asymmetry": 0.48, "Vzz_axis": "at 52° to its shortest bond (to C)", "isotope": "14N", "quadrupole_coupling_size_MHz": 3.22, "highest_NQR_line_MHz": 2.8}, "N3": {"Vzz_1e21_V_per_m2": -7.81, "asymmetry": 0.15, "Vzz_axis": "towards a neighbouring C", "isotope": "14N", "quadrupole_coupling_size_MHz": 3.86, "highest_NQR_line_MHz": 3.04}}}, "ground_state": {"method": "r²SCAN+rVV10", "program": "dft", "energy_above_hull_meV_per_atom": 178, "magnetic_order": "none"}, "notes_on_the_results": {"notes": ["By Löwdin's projections, N1's p orbital along the axis of Vzz holds 1.45 electrons, and the two across it 1.20 each on average; N2's p orbital along the axis of Vzz holds 1.56 electrons, and the two across it 1.20 each on average; N3's p orbital along the axis of Vzz holds 1.49 electrons, and the two across it 1.12 each on average. These counts move charge from anions to cations, so they compare only between sites with like neighbours, and to about 0.03 electron. In our tests such counts followed large changes of a gradient, but not always those of about 10%.", "Where the asymmetry is near 1, Vzz's sign and axis say little."]}, "run_times": {"this_property": ["r²SCAN+rVV10 single point with electric field gradients (70 atoms, 80 k-points): 30 s on 16 vCPUs (AMD EPYC).", "r²SCAN+rVV10 single point (70 atoms, 80 k-points): 45 s on 16 vCPUs (AMD EPYC).", "Together these used 20 vCPU-minutes."]}}